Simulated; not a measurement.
{"formula": "KZn4P3", "space_group": "R-3m", "property": "doping limits", "method": {"name": "r²SCAN supercells of the charged native defects, at one k-point, corrected for their size, and set against HSE06's band edges", "program": "VASP 6.6.1, with our DFT code for the band edges and the permittivity, and pydefect 0.10.1 for the correction", "known_error": "Where two crystals' limits differed by 0.75 eV or more, the one with the lower value had reached the higher measured carrier density in 26 of 26 p-type pairs, mostly against three oxides, and 36 of 47 n-type ones, and in wide gaps the limits can be too hopeful by 0.7 eV or more."}, "notes": ["The limits are from vacancies of K, Zn and P; interstitial K, Zn and P; the antisites P on K, P on Zn, K on P, Zn on P, Zn on K and K on Zn. Net charges are in brackets, with any spin. With its electrons paired, each is taken at its usual charges, or, if it has none, at growing charges of both signs, up to one that is too great for it, and beyond 4 only as far as its ions' full charges lead. Unpaired electrons are tried where one of those states has a level for them. A listed state needn't be the defect's stable one anywhere in the gap, and at a high charge may include carriers that the host traps beside it. The supercell has 56 atoms, and its images lie 10.6 Å apart. There, at one mean-value k-point, away from Γ, VASP relaxed 98 defect structures with PBEsol, and then, with r²SCAN, each defect's best at each charge that it held. A relaxation stops, often at its first step in the second functional, once it is predicted to gain under 4 meV more in the first or 8 meV in the second, and that gain is counted. One that runs out of steps may have up to 50 meV left. The size correction (after Kumagai and Oba) uses a static permittivity of 18 to 29 by axis.", "A limit is the Fermi level at which the first of these native defects costs nothing, and says nothing of whether a dopant dissolves or is shallow."], "caution": "The crystal's structure or ground state is in some doubt; see the notes after the results.", "structure": {"cell": {"a": 4.015, "c": 34.23}, "sites": [["K", "3a", 0, 0, 0], ["Zn", "6c", 0, 0, 0.1964], ["Zn", "6c", 0, 0, 0.4134], ["P", "3b", 0, 0, 0.5], ["P", "6c", 0, 0, 0.265]], "relaxed_in": "r²SCAN", "starting_structure": "a measured one from the Crystallography Open Database"}, "values": {"host_band_gap_eV": 1.2, "p_type_limit_above_valence_band_eV": -0.42, "n_type_limit_below_conduction_band_eV": 0.38, "growth_for_these_limits": "the best for each doping"}, "ground_state": {"method": "r²SCAN", "program": "our DFT code", "energy_above_hull_meV_per_atom": 0, "magnetic_order": "none"}, "notes_on_the_results": {"notes": ["Aligned by the mean electrostatic potential, HSE06's valence-band top lies 0.28 eV below r²SCAN's, and its conduction-band bottom 0.18 eV above r²SCAN's, whose gap is 0.73 eV with the supercell's settings. The chemical potentials are bounded by the crystal's competing phases, calculated in our DFT code with r²SCAN at 0 K. Any lower form of its own formula is ignored.", "p-type limit: −0.42 eV, counted from the valence-band top into the gap, and so inside the band. Only with the Fermi level there would the P vacancy (3+), interstitial Zn (2+) and P on Zn (3+) cost nothing. This is in the growth that favours p-type doping most, with chemical potentials, counted from the elements at 0 K, of −1.28 eV for K, −0.22 eV for Zn and −0.37 eV for P.", "In that growth, with the Fermi level at the valence-band top, the formation energies, in the order in which the donors would pin it, are 1.27 eV for the P vacancy (3+), 0.85 eV for interstitial Zn (2+), 1.27 eV for P on Zn (3+), 0.50 eV for Zn on K (+), 1.83 eV for P on K (3+, spin 1/2), 2.61 eV for K on P (4+), 2.07 eV for Zn on P (3+), 1.42 eV for P on K (2+), 1.54 eV for P on Zn (2+, spin 1/2), 2.38 eV for interstitial P (3+), 0.99 eV for the P vacancy (+), 3.27 eV for K on P (3+, spin 1/2), 2.26 eV for K on P (2+), 2.62 eV for interstitial P (2+, spin 1/2), 1.62 eV for Zn on P (+), 1.70 eV for P on Zn (+), 2.82 eV for interstitial K (+) and 3.06 eV for interstitial P (+). Where a defect costs more at a greater charge, by these energies it never takes that charge with the Fermi level in the gap. Around the P vacancy (3+), its 4 nearest Zn (at first 2.35 Å away) move about 0.55 Å outwards.", "n-type limit: 0.38 eV, counted from the conduction-band bottom into the gap. With the Fermi level there, the Zn vacancy (2−) costs nothing. This is in the growth that favours n-type doping most, with chemical potentials, counted from the elements at 0 K, of −1.22 eV for K, −0.02 eV for Zn and −0.66 eV for P, in equilibrium with solid Zn₃P₂ from the Materials Project and solid KZn₁₃ from the Materials Project.", "In that growth, with the Fermi level at the conduction-band bottom, the formation energies, in the order in which the acceptors would pin it, are −0.76 eV for the Zn vacancy (2−), −0.31 eV for the K vacancy (−), 0.13 eV for Zn on P (3−), 0.18 eV for Zn on P (2−, spin 1/2), 0.11 eV for Zn on P (−), 0.35 eV for the P vacancy (3−), 0.49 eV for the P vacancy (2−, spin 1/2), 0.43 eV for interstitial P (−), 1.04 eV for P on K (2−), 0.69 eV for the P vacancy (−), 1.03 eV for K on Zn (−) and 2.07 eV for P on K (−, spin 1/2). Where a defect costs more at a greater charge, by these energies it never takes that charge with the Fermi level in the gap. For K on P (2−) and K on P (4−) there is only a rough estimate from PBEsol, by which each would pin the Fermi level later. Around the Zn vacancy (2−), its 4 nearest P (at first 2.35 to 2.53 Å away) move about 0.05 Å outwards.", "P on K (4+), Zn on P (5+), Zn on P (2+) and Zn on P (4+) are left out, since each doesn't hold that charge here, and takes electrons from the valence band or from distant atoms. Interstitial P (3−), interstitial P (2−), P on K (4−) and P on K (3−) are left out, since each doesn't hold that charge here, and gives electrons to the conduction band or to distant atoms. Whether a defect holds a charge was tested only in PBEsol or r²SCAN, so a state that is left out might be held with the Fermi level between r²SCAN's band edge and HSE06's. The p-type limit lies beyond r²SCAN's own band edge, so such a state could pin the Fermi level sooner. A hole or an electron in a wide orbital that is made of a band's own states is taken to move with that band's edge from r²SCAN to HSE06. The formation energies above include that change, which is 0.28 eV for P on K (3+, spin 1/2), 0.18 eV for K on P (3+, spin 1/2), 0.57 eV for Zn on P (+), 0.57 eV for Zn on P (3+) and 0.28 eV for P on K (−, spin 1/2).", "The remaining notes are on the crystal's structure and ground state.", "Learned potentials relaxed some other structures of this formula and put them higher, and DFT didn't calculate them, so one may still be lower.", "At its size, the gap in r²SCAN is typically 20 to 40% too narrow, by our tests, and can be under half the real one."]}, "run_times": {"this_property": ["Our DFT code, r²SCAN single point (8 atoms, 100 k-points): 7 s on 4 vCPUs (Intel Xeon).", "Our DFT code, HSE06 single point with band energies (8 atoms, 98 k-points, bands at 1 k-point): 18 s on 16 vCPUs (AMD EPYC).", "Our DFT code, r²SCAN single point with band energies (8 atoms, 98 k-points, bands at 4 k-points): 7 s on 4 vCPUs (Intel Xeon).", "Our DFT code, r²SCAN DFPT Γ-point phonons, permittivity and Born charges with their ground state (8 atoms, 169 k-points, 512-point k-mesh for the density and further k-points of its own for the field's response): 2.1 min on 16 vCPUs (Intel Xeon).", "pydefect, finite-size charge corrections, 129 runs: 1 to 4 s each on 4 vCPUs, summing to 5.4 min.", "Its runs, timed or not, include those on the perfect crystal, and any on an element, but not those behind its hull of competing phases."]}}